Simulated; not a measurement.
{"formula": "Ca2Pt3O8", "space_group": "R-3m", "property": "point defect", "of": {"defect": "interstitial O"}, "method": {"name": "r²SCAN supercell at one k-point, searched from several starting structures in PBEsol, corrected for its size, and set against HSE06's band edges", "program": "VASP 6.6.1, with our DFT code for the band edges and the permittivity, and pydefect 0.10.1 for the correction", "known_error": "This sort of defect wasn't checked systematically, but donors' levels deeper than 0.1 eV were 0.4 eV from measured ones on average, and anion vacancies' 0.6 eV; formation energies were 0.5 eV off for Schottky and Frenkel pairs, nearly all in halides, and a like calculation of neutral oxygen vacancies was 0.8 eV off."}, "notes": ["Charges from 0 to −2 were calculated, in a supercell of 78 atoms whose images lie 10.8 Å apart. There, at one mean-value k-point, away from Γ, VASP relaxed 13 defect structures with PBEsol, and then, with r²SCAN, the best at each charge that the defect held. A relaxation stops, often at its first step in the second functional, once it is predicted to gain under 4 meV more in the first or 8 meV in the second, and that gain is counted. One that runs out of steps may have up to 50 meV left. The size correction (after Kumagai and Oba) uses a static permittivity of 7.4 to 9.5 by axis.", "Each charge's spin was chosen at a k-point that splits degenerate levels, and in PBEsol unless another came close there, so a higher one may be the true one. Only its likeliest places were calculated, so a lower one may have been missed. Only the nearest neighbours are listed, so longer bonds may be left out. In such a compound of Pt, HSE06's gap may be too wide as well as too narrow, and the levels' depths err with it. The edges' error also passes into the formation energies of charged states, and of those with a shallow or localised carrier.", "The remaining notes are on the crystal's structure and ground state.", "In our tests on compounds of Rh, Ir, Pd, Pt or Au with oxygen or a halogen, the gap in r²SCAN was typically 30 to 50% narrower than HSE06's, which may itself be too wide."], "caution": "Some of these results are doubtful; see the notes after them.", "values": {"host_band_gap_eV": 2.91, "stable_charges": [0], "further_charges_may_be_stable": true, "transition_levels": [], "formation_energy_with_fermi_level_at_valence_band_top_eV": {"0": 1.71}, "formation_energy_with_fermi_level_in_mid_gap_eV": 1.71, "growth_for_these_energies": {"chemical_potentials_from_elements_at_0_K_eV": {"O": -0.8}, "in_equilibrium_with": ["solid CaPtO₃ from the Materials Project", "solid CaPt₃O₆ (structure by analogy)"]}}, "structure": {"cell": {"a": 6.223, "c": 15.366}, "sites": [["Ca", "6c", 0, 0, 0.3548], ["Pt", "9d", 0.5, 0, 0.5], ["O", "6c", 0, 0, 0.1045], ["O", "18h", 0.149, 0.851, 0.2377]], "relaxed_in": "r²SCAN", "starting_structure": "a measured one from the Crystallography Open Database"}, "ground_state": {"method": "r²SCAN", "program": "our DFT code", "energy_above_hull_meV_per_atom": 0, "magnetic_order": "none"}, "notes_on_the_results": {"notes": ["Aligned by the mean electrostatic potential, HSE06's valence-band top lies 0.98 eV below r²SCAN's, and its conduction-band bottom 0.56 eV above r²SCAN's, whose gap is 1.37 eV with the supercell's settings. These values leave out spin–orbit coupling, which widens the ground state's gap by 0.06 eV. Unless it is said below, a deep level stays put while those edges move, so its depth changes by that edge's shift.", "At a charge of −1, with one unpaired electron and 61% of the atoms' spin on two Pt, it has 1 O at 1.42 Å. At a charge of 0, it has 1 O at 1.46 Å.", "At a charge of −2 it or the atoms near it can rearrange, but the best such structure that was found misses being stable by 0.32 eV where it comes nearest: it has 2 Ca at 2.22 Å and 4 O at 2.25 to 2.38 Å.", "By these energies the crystal can't form from O₂ at 1000 K and 1 bar (−1.10 eV for O), so the growth that needs the least of that gas is taken, whether or not it is the best. From its element at 0 K, whatever else that would form, it costs 0.80 eV less.", "The following capture's numbers are only for information, and aren't settled, since the energy of one of its two charges isn't. At a charge of −1 the defect can capture a hole from the valence-band top, which frees 2.35 eV. The atoms then move, by 2.3 amu^½ Å in mass-weighted distance, and give 0.59 eV to phonons, so the emission peaks at 1.76 eV. Of that relaxation, 0.14 eV is the correction for the cell's size, mostly for the ions' polarisation beyond it. The motion and its forces are only those within the cell. By the forces that set off that motion, the phonons' mean energy is 51 meV, and so the Huang–Rhys factor is 12. That makes the band 0.41 eV wide at half its height in the cold, and 0.47 eV at 300 K. The two states' parabolas cross 1.3 eV up, which is the classical barrier to capture without light. Any error in HSE06's gap passes into these energies.", "No run was made at a positive charge, since the search stops where PBEsol shows no level of the defect's own for more holes, so such a state isn't ruled out.", "At a charge of −1, but for the move of the conduction-band bottom to HSE06's, electrons are bound hardly more deeply than in the perfect crystal, if at all, and may lie on the host. So that charge isn't counted. Whether a charge more negative than 0 is stable isn't known, since that turns on an energy that this method can't give.", "These numbers aren't settled, and are only for information. With the Fermi level at the valence-band top, the formation energy came out at 4.06 eV at a charge of −1 and 7.29 eV at −2. Counted from the valence-band top, the runs put the level (0/−1) at 2.35 eV.", "The remaining notes are on the crystal's structure and ground state.", "Learned potentials relaxed some other structures of this formula and put them higher, and DFT didn't calculate them, so one may still be lower."]}, "run_times": {"this_property": ["Our DFT code, r²SCAN single point (13 atoms, 4×4×4 k-mesh): 6 s on 4 vCPUs (AMD EPYC).", "Our DFT code, HSE06 single point with band energies (13 atoms, 108 k-points, bands at 2 k-points): 61 s on 16 vCPUs (AMD EPYC).", "Our DFT code, r²SCAN single point with band energies (13 atoms, 5×5×5 k-mesh, bands at 4 k-points): 7 s on 4 vCPUs (AMD EPYC).", "Our DFT code, r²SCAN DFPT Γ-point phonons, permittivity and Born charges with their ground state (13 atoms, 108 k-points, further k-points of its own for the field's response): 32 s on 16 vCPUs (AMD EPYC).", "pydefect, finite-size charge corrections, 9 runs: 2 to 4 s each on 4 vCPUs (AMD EPYC), summing to 23 s.", "Its runs, timed or not, include those on the perfect crystal, and any on an element, but not those behind its hull of competing phases."]}}